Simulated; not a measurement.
{"formula": "Zr3PtAl3", "space_group": "Cmcm", "property": "orbital make-up of the electronic states", "method": {"name": "r²SCAN, with Löwdin's projections of the states", "program": "our DFT code", "known_error": "In our tests on 61 crystals, our DFT code and VASP agreed within 0.05 eV on a centre and 1 point on a share nine times in ten, but another choice of orbitals often changes a share by 10 to 60% of itself, and typically moves a centre by 0.1 eV, or by 0.3 for an early metal's d and 0.7 for a metal's p."}, "notes": ["Our DFT code projects the states on free atoms' orbitals, made orthogonal by Löwdin's method, and our own script averages over energy, so counts and shares are approximate.", "A shell's centre is the mean energy of the middle 80% of its filled states, over all its element's atoms, and its marks are the means around their 10% and 90% points. Its count includes its share of the bonds, so a formally empty shell has one too.", "Energies are from the Fermi level, and states are counted down to −12 eV, or −17 for Zr 4d and Al 3p. A shell may have gaps between its marks, so its centre is a mean and needn't be a level. Weight in a distant band can pull a mark far out, and the centre too.", "Densities of states are of both spins, and are converged to about 5%, except beside narrow peaks and in dips. Those at the Fermi level are averaged over about 0.1 eV, so beside a steep edge they take in its tail.", "The rest of the states lies in shells that aren't named, such as most elements' outer s, or in no orbital, as between the atoms. Most metals' empty p shells aren't projected on, so their neighbours' counts and shares take in part of that weight.", "These states are calculated without spin–orbit coupling, which would split Pt 5d."], "values": {"filled_shells": {"Zr 4d": {"electrons_per_atom": 3.1, "centre_eV": -1.62, "lower_mark_eV": -4.8, "upper_mark_eV": -0.3}, "Pt 5d": {"electrons_per_atom": 8.9, "centre_eV": -4.19, "lower_mark_eV": -5.6, "upper_mark_eV": -2.4}, "Al 3p": {"electrons_per_atom": 2.3, "centre_eV": -2.85, "lower_mark_eV": -6.2, "upper_mark_eV": -0.8}}, "states_at_the_fermi_level_per_eV_per_atom": 0.54, "mean_states_per_eV_per_atom_in_ranges_from_the_fermi_level": {"−1.5 to 0 eV": 0.82, "−0.3 to 0 eV": 0.61, "0 to 0.3 eV": 0.56, "0 to 1.5 eV": 0.51}, "shares_at_the_fermi_level_percent": {"Zr 4d": 70, "Al 3p": 15, "Pt 5d": 7, "the rest": 8}, "states_at_the_fermi_level_per_eV_per_atom_of_its_element": {"Zr 4d": 0.88, "Pt 5d": 0.26, "Al 3p": 0.19}}, "structure": {"cell": {"a": 3.544, "b": 10.66, "c": 13.947}, "sites": [["Zr", "4c", 0, 0.0059, 0.25], ["Zr", "8f", 0, 0.3044, 0.5946], ["Pt", "4a", 0, 0, 0], ["Al", "4c", 0, 0.2736, 0.25], ["Al", "8f", 0, 0.4137, 0.1018]], "relaxed_in": "r²SCAN", "starting_structure": "a calculated one from the Alexandria database"}, "ground_state": {"method": "r²SCAN", "program": "our DFT code", "energy_above_hull_meV_per_atom": 91, "magnetic_order": "none"}, "notes_on_the_results": {"notes": ["Within 1.5 eV of the Fermi level the density of states, per eV and atom and averaged over about 0.1 eV, is highest (1.04) at −1.20 eV. It stays above half of that from −1.78 to +1.03 eV, which reaches beyond those 1.5 eV. Within 1.5 eV of the Fermi level it is lowest (0.35) at +1.25 eV."]}, "run_times": {"this_property": ["Our DFT code, r²SCAN single point with density of states (14 atoms, 363 k-points, 2,000-point k-mesh for the density of states): 37 s on 16 vCPUs (AMD EPYC)."]}}